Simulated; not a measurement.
{"formula": "NiRuPt2", "space_group": "Pmmm", "property": "magnetic moments under pressure", "method": {"name": "r²SCAN, from cells of slightly less and more volume with the shape and atoms relaxed, at 0 K", "program": "dft", "known_error": "In our tests of r²SCAN on three strongly magnetic metals, the net moment's fall with pressure was within 12% of the measured one in two of them, but three times too small in YFe₂, and in 29 crystals whose d ln m/d ln V was 1 or more, another meta-GGA found no magnetic order in half, and typically differed by a factor of two in the rest."}, "notes": ["The values leave out spin–orbit coupling.", "The remaining notes are on the crystal's structure and ground state.", "The magnetic orders were compared without spin–orbit coupling, which is strong on Ru, and can change which is lowest.", "r²SCAN can give a metal moments that are too large, or that the real one lacks, and can choose the wrong order."], "structure": {"cell": {"a": 2.71, "b": 3.818, "c": 5.357}, "sites": [["Ni", "1a", 0, 0, 0], ["Ru", "1c", 0, 0, 0.5], ["Pt", "2t", 0.5, 0.5, 0.2476]], "relaxed_in": "r²SCAN", "starting_structure": "a calculated one from the Alexandria database"}, "values": {"log_moment_slope_with_log_volume": 5.02, "hydrostatic_bulk_modulus_GPa": 234}, "ground_state": {"method": "r²SCAN", "program": "dft", "energy_above_hull_meV_per_atom": 83, "magnetic_order": "antiferromagnetic"}, "notes_on_the_results": {"notes": ["With 2% less and more volume (steps of 0.02 in ln V), and the shape and atoms relaxed, in the same magnetic order, the pressure changes by +4.88 and −4.48 GPa, which is a bulk modulus of 234 GPa. Each 1% of volume changes a by 0.28%, b by 0.40% and c by 0.32%.", "The integral of the spin density's size, which is 0.60 μB per atom, changes by −11.13% when squeezed and by +8.97% when stretched, so d ln m/d ln V is 5.02."]}, "run_times": {"this_property": ["r²SCAN relaxation in a fixed cell, 8 runs (16 atoms, 420 k-points, spin-polarised): from 33 s (2 steps) to 4.0 min (3 steps) on 16 vCPUs, summing to 12 min."]}}